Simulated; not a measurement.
{"formula": "AgHgGaBr4", "space_group": "I-4", "property": "spin–orbit splittings at the band edges", "method": {"name": "r²SCAN with spin–orbit coupling", "program": "dft", "known_error": "In our tests on 11 semiconductors with no atom heavier than tellurium, r²SCAN's split-off energies were typically 5% under the measured ones (in Carrier and Wei, arXiv:cond-mat/0403409), while its gaps are usually too narrow, and its spin splittings have had only one test against measurement (Sakano et al., arXiv:1205.3005)."}, "notes": ["The bands, and so the gap, were made self-consistent with spin–orbit coupling, with no atom moved.", "Coordinates of k are in the reciprocal axes of the conventional cell.", "The remaining notes are on the crystal's structure and ground state.", "r²SCAN+rVV10 puts Cu's and Ag's filled d levels too high, so such a compound's gap is typically 1 to 2 eV too narrow, and can close."], "structure": {"cell": {"a": 8.484, "c": 5.656}, "sites": [["Ag", "2a", 0, 0, 0], ["Hg", "2b", 0, 0, 0.5], ["Ga", "2c", 0, 0.5, 0.25], ["Br", "8g", 0.1198, 0.3106, 0.0071]], "relaxed_in": "r²SCAN+rVV10", "starting_structure": "a calculated one from the Alexandria database"}, "values": {"r²SCAN_gap_without_the_coupling_eV": 1.94, "r²SCAN_gap_with_the_coupling_eV": 1.89, "valence_top_at": "zone-boundary point k = (1, 0, 0)", "conduction_bottom_at": "near k = (0.06, 0.23, 0.35)", "valence_spin_splitting_meV": 0, "valence_spin_splitting_coefficient_α_eV_Å": "under 0.05", "conduction_spin_splitting_meV": 25}, "ground_state": {"method": "r²SCAN+rVV10", "program": "dft", "energy_above_hull_meV_per_atom": 38, "magnetic_order": "none"}, "notes_on_the_results": {"notes": ["Without the coupling, neither edge is a threefold level that lies clear of the other bands, so no split-off energy is given.", "Spins at the valence edge: the band's two branches lie within 1 meV of each other. Near the zone-boundary point k = (1, 0, 0) they have no splitting that is linear in k, or one with a coefficient under 0.05 eV Å. The fit gives about 0.009, which is too small to be resolved here.", "Spins at the conduction edge: the band's two branches lie 25 meV apart. The edge is a valley away from the k-points at which time reversal makes them meet, so it has no linear coefficient. Of such points the band comes nearest to the edge at the zone-boundary point k = (0.5, 0, 0.5), 102 meV higher, near which its branches part by 2αk, with α of 0.17 eV Å roughly along [1 0 3], 0.07 roughly along [1 3 −1], and next to nothing at right angles to both."]}, "run_times": {"this_property": ["r²SCAN single point, 2 runs (7 atoms): 6 s (45 k-points) and 15 s (256 k-points) on 4 vCPUs (Intel Xeon).", "r²SCAN single point with band energies, 3 runs (7 atoms, 45 k-points): from 8 s (bands at 20 k-points) to 13 s (bands at 42 k-points) on 4 vCPUs (Intel Xeon), summing to 29 s.", "r²SCAN+SOC single point with band energies (7 atoms, 45 k-points, with a search for the band edges over many further k-points): 18 s on 16 vCPUs (Intel Xeon).", "Together these used 8.1 vCPU-minutes."]}}